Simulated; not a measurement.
{"property": "capture of carriers at a defect's level", "host": "wurtzite GaN", "formula": "GaN", "space_group": "P6_3mc", "defect": "an interstitial Ru", "symbol": "Ru_i", "level": "(+1/0)", "method": "Every value is calculated by DFT, and not measured, in our plane-wave PAW DFT code. Each is under its method's name: the screened hybrid HSE06; DD-r²SCAN, which is r²SCAN with a share of 1/ε∞ = 0.184 of unscreened exact exchange; the middle-range hybrid HISS; or plain r²SCAN, whose gap is too narrow. The cell has 156 sites, on r²SCAN's lattice, with one mean-value k-point and smooth cutoffs centred on 480 eV (HSE06 and HISS) and 510 eV (DD-r²SCAN and r²SCAN). Each charge's start came from a search of many sites, shapes and spins in r²SCAN and HSE06. HSE06 relaxed those starts. To find two states that a downhill path joins, one charge's structure is then given the other charge and relaxed. Each method relaxed both states at those spins, and followed each along the line through the minima, with closed shells kept unpolarised. Lower electronic states were searched for at both minima's structures, and not at the other points. The points take a looser SCF tolerance than the default, which moved a test's energy by under 0.2 meV. Where the carrier leaves its orbital on the defect, the difference of the two curves is extended as a straight line. Levels have Kumagai and Oba's correction (Phys. Rev. B 89, 195205), and count from that method's own band edges. The ions beyond the cell are added, as a second vibration that a point charge displaces, to the relaxation energies, Huang–Rhys factors, light, barriers and cross-sections. Cross-sections follow Alkauskas, Yan and Van de Walle (Phys. Rev. B 90, 075202), on each method's anharmonic curves. All take HSE06's electron–phonon coupling with the bands within 26 meV of the edge, uncorrected for the cell's charge, and a point charge's Sommerfeld factor at HSE06's harmonic mean mass. That analysis is by our own code. There is no spin–orbit coupling, dispersion term, vibrational entropy or narrowing of the gap by vibrations.", "lab_check": {"result": "This kind missed most of the marks that were set before it was compared with measurements. Only its levels passed. The figures are HSE06's, mostly for Si, Ge and GaN, and no gate oxide or silicon nitride was checked.", "levels": "Passed in HSE06 and DD-r²SCAN, and missed in the other two. 55 of 57 were found, and missed by 0.13 eV on average (10% of the gap), and by up to 0.67. DD-r²SCAN's missed by 0.13, HISS's by 0.18 and r²SCAN's by 0.28. Differences within a host missed by 0.14 eV, which is 90% of their mean size, though those over 0.2 eV had the right sign in 93% of pairs. The only three in oxides (Ga₂O₃ and ZnO) were all about 0.4 eV too shallow (34 to 71% of their depth). HSE06's gaps of GaN and AlN are 8% too narrow, and the other hybrids' 5 to 16% too wide. Oxides' gaps may be further off.", "relaxation_energies": "Missed. 20 were too large by 0.17 eV on average (53% of the measured mean), as an offset and not a factor, and the other hybrids' were larger still. In GaN about 0.07 eV of that comes from how the measured ones are defined. Changes within a host were good to 28%, and those over 0.1 eV had the right sign in 96% of pairs. Ten phonon energies were 37% too low, largely as they leave out the ions beyond the cell.", "light": "Missed. All 16 energies were too low, by 0.45 eV on average (17%; DD-r²SCAN's missed by 12% and HISS's by 11%) and by up to 1.3 in ZnO, though changes over 0.2 eV within a host all had the right sign. Ten widths in GaN were within 11% on average, but their order was unreliable.", "cross_sections": "Missed badly. 30 of 44 got a value. The 16 that release under three times their relaxation energy were off by a median factor of 10, and by up to 10⁵. The other 14 were off by a median factor of about 6,000, and by up to 10¹⁰ or more, nearly all too low, as were all 7 at attractive centres.", "barriers": "Missed. The cross-sections' own had a value for only 11, which missed by 0.02 eV on average, or as much as their size. Of the 16 classical barriers on the curves, 8 were under 0.1 eV, and the rest were 0.12 to 2.3 eV. So a high barrier or a small cross-section here doesn't show that the real capture is slow."}, "known_error": "A random sample, of 69 levels of 25 defects, was repeated in HSE06 in a cell about twice as large, at one k-point. In gaps over 2 eV the levels moved by 0.3% of the gap on average, the relaxation energies by 1.5% of their mean and the barriers by 5% of theirs. In narrower gaps those were 1.3%, 7% and 27%, the last mostly in a few cases. Cross-sections typically moved under twofold, but at worst by over 10⁵ (in Ge). By the later, fuller set of those repeats, about one in nine distances between the minima, and one in seven Huang–Rhys factors, moved by 10% or more. Searching 26 crossings in all coordinates changed their barriers by about 20% of their mean, and lowered 5 by over 0.1 eV. In a small cell, VASP's HSE06 repeated 172 sums of the two relaxation energies to 0.3% of their mean in the wider gaps, and to 0.5% in the narrower. In one more it ended in another electronic state, and was 55% higher. A barrier that rests on an extended curve is rough. Searching 47 defects again, with three times the random moves, found a state that was over 0.1 eV lower at 5 of their 154 stable charges (3%), all in oxides.", "definitions": "Q is the mass-weighted distance along the straight line from the higher charge's minimum (x = 0) to the lower's (x = 1). A charge's relaxation energy is its energy at the other's structure above its own minimum. Its phonon energy is from the cell's curvature along Q about that minimum, and its Huang–Rhys factor counts the phonons in its relaxation. A barrier on the curves is the least classical energy at which the two states meet, with the carrier at its band's edge. Tunnelling or a crossing off the line can make a real activation energy far lower, and a repulsive centre's field adds to it. Marcus's is (released − λ)²/4λ, for the mean relaxation energy λ, where the two are within twofold. A capture is inverted if it releases more than the final charge's relaxation energy. Light's energies are vertical ones, between the level and that band's edge. They're given where they lie in the gap and both charges keep the carrier on the defect, and don't show that it glows. A width is at half height, for a Gaussian. It takes one vibration along the line for all those in the cell, and so is narrower than they would give wherever soft and stiff ones both take part. A cross-section is for direct capture by many phonons alone, into one final structure, and is the coefficient over √(3kT/m), with the density-of-states mass. It leaves out capture through excited or hydrogen-like states, other vibrations, Auger capture and light, so a real one can be far larger. The carrier is taken to be in its band, though many oxides trap holes by themselves. A host's atom between the sites, with an empty site beside it, has sometimes just swung aside by about 1 Å, with its bonds whole. A small v is a vacancy.", "notes_with_values_in_HSE06_unless_they_name_another_method": ["Some of these results are doubtful; see the notes after them."], "band_gap_eV": {"HSE06": 3.21, "DD-r²SCAN": 3.69, "HISS": 4.06, "r²SCAN": 2.36}, "level_above_valence_band_eV": {"HSE06": 3.24, "DD-r²SCAN": 3.52, "HISS": 3.81, "r²SCAN": 2.54}, "distance_between_the_minima_u½Å": {"HSE06": 6.32, "DD-r²SCAN": 6.6, "HISS": 6.51, "r²SCAN": 6.9}, "longest_move_of_an_atom_Å": {"HSE06": 0.44, "DD-r²SCAN": 0.46, "HISS": 0.45, "r²SCAN": 0.47}, "part_of_each_relaxation_energy_from_ions_beyond_the_cell_eV": 0.14, "states": [{"charge": 1, "net_spin_μB": 1, "structure_in_HSE06": "One Ru lies between the sites, with 6 N at 2.21 to 2.50 Å and 6 Ga at 2.27 to 2.69 Å. Only an atom's twelve nearest neighbours are counted, and others may be as near as the last.", "relaxation_energy_eV": {"HSE06": 1.24, "DD-r²SCAN": 1.29, "HISS": 1.38, "r²SCAN": 1.15}, "phonon_energy_meV": {"HSE06": 20, "DD-r²SCAN": 20, "HISS": 20, "r²SCAN": 18}, "Huang_Rhys_factor": {"HSE06": 58.0, "DD-r²SCAN": 60.0, "HISS": 62.0, "r²SCAN": 57.0}}, {"charge": 0, "net_spin_μB": 0, "structure_in_HSE06": "One Ru lies between the sites, with 5 N at 2.09 to 2.54 Å and 5 Ga at 2.20 to 2.65 Å. Of the host's other atoms, these have drawn apart: Ga–N from 1.95 to 2.74 Å.", "relaxation_energy_eV": {"HSE06": 0.92, "DD-r²SCAN": 1.0, "HISS": 1.23, "r²SCAN": 0.67}, "phonon_energy_meV": {"HSE06": 18, "DD-r²SCAN": 18, "HISS": 19, "r²SCAN": 17}, "Huang_Rhys_factor": {"HSE06": 44.0, "DD-r²SCAN": 48.0, "HISS": 58.0, "r²SCAN": 33.0}}], "electron_capture": {"reaction": "Ru_i(+1) + e⁻ → Ru_i(0)", "centre": "attractive", "energy_released_eV": {"HSE06": -0.02, "DD-r²SCAN": 0.17, "HISS": 0.25, "r²SCAN": -0.18}, "barrier_rests_on_an_extended_curve_in": "DD-r²SCAN", "Marcus's_barrier_eV": {"HSE06": 0.28, "DD-r²SCAN": 0.21, "HISS": 0.21, "r²SCAN": 0.32}, "absorbed_light_that_frees_the_carrier_eV": {"HSE06": 1.22, "DD-r²SCAN": 1.46, "HISS": 1.63, "r²SCAN": 0.97}, "doubts_on_the_cross_section": "An attractive centre often captures much faster through its hydrogen-like states.", "direct_multiphonon_cross_section_at_300_K_cm²": {"HSE06": 2.4e-19, "DD-r²SCAN": 4.5e-18, "HISS": 5.5e-18, "r²SCAN": 2.6e-20}, "its_range_among_the_hybrids_in_decades": 1.4, "in_HSE06": {"coupling_eV_per_u½Å": 0.047, "coupling_taken_at": "Ru_i(0)", "Sommerfeld_factor_at_300_K": 7.4, "coefficient_at_300_K_cm³_per_s": 6.1e-12, "cross_section_cm²": {"150 K": 2.5e-24, "450 K": 1.1e-17}, "its_activation_energy_near_300_K_eV": 0.3}}, "hole_capture": {"reaction": "Ru_i(0) + h⁺ → Ru_i(+1)", "centre": "neutral", "energy_released_eV": {"HSE06": 3.24, "DD-r²SCAN": 3.52, "HISS": 3.81, "r²SCAN": 2.54}, "barrier_rests_on_an_extended_curve_in": "HSE06, DD-r²SCAN and r²SCAN", "barrier_on_the_curves_eV": {"HISS": "not found, as too few points count"}, "Marcus's_barrier_eV": {"HSE06": 1.08, "DD-r²SCAN": 1.23, "HISS": 1.2, "r²SCAN": 0.73}, "emitted_light_eV": {"HSE06": 1.99, "DD-r²SCAN": 2.23, "HISS": 2.43, "r²SCAN": 1.4}, "its_width_at_0_K_eV": {"HSE06": 0.37, "DD-r²SCAN": 0.37, "HISS": 0.39, "r²SCAN": 0.35}, "direct_multiphonon_cross_section_at_300_K_cm²": {"HSE06": "under 1e-24", "DD-r²SCAN": "under 1e-24", "r²SCAN": 2.7e-23}, "in_HSE06": {"coupling_eV_per_u½Å": 0.0077, "coupling_taken_at": "Ru_i(0)", "Sommerfeld_factor_at_300_K": 1.0}}, "agreement_between_methods": {"the_level_lies": {"outside the gap": "HSE06 and r²SCAN", "in the gap's upper half": "DD-r²SCAN and HISS"}, "the_lower_barrier_on_the_curves_is": {"the electron's": "HSE06, DD-r²SCAN and r²SCAN"}, "the_electron's_capture_is": {"not inverted": "HSE06, DD-r²SCAN, HISS and r²SCAN"}, "the_hole's_capture_is": {"inverted": "HSE06, DD-r²SCAN, HISS and r²SCAN"}, "range_of_λ_among_the_hybrids_as_percent_of_its_mean": 19}, "atoms_in_HSE06": {"orbital_that_takes_the_carrier": "By Löwdin's projections at x = 0.5 and one k-point, which can make like atoms differ, it has 55% on Ru1 (mostly d), 14% on N6 (mostly p) and 8% on N5 (mostly p), and 4% on the half of the atoms that is furthest from the defect.", "bonds_and_near_distances_that_change_most_Å_from_+1_to_0": ["Ga3–N2 2.139 → 2.739", "Ga3–N3 2.086 → 2.488", "N6–Ru1 2.499 → 2.879", "N4–Ru1 2.279 → 2.539", "Ga4–Ru1 2.633 → 2.463", "Ga5–Ru1 2.638 → 2.797"], "columns": "atom | place at x = 0, in Å from the defect's middle | move to x = 1, in Å | moments at x = 0 and 1, in μB | Bader charges likewise", "nearest_atoms": ["Ru1 | 0.00 0.00 0.00 | 0.20 -0.28 0.08 | 0.70 0.00 | 0.33 0.09", "N1 | 0.03 1.85 1.20 | 0.01 -0.07 -0.01 | 0.00 0.00 | -1.65 -1.67", "N2 | 1.63 -0.90 1.19 | -0.05 -0.04 0.32 | 0.00 0.00 | -1.65 -1.59", "N3 | 0.01 -1.81 -1.38 | -0.15 -0.06 0.00 | 0.00 0.00 | -1.62 -1.59", "Ga1 | -1.84 -1.06 -0.82 | 0.00 0.01 0.03 | 0.00 0.00 | 1.62 1.63", "N4 | -1.56 0.92 -1.38 | 0.04 -0.05 -0.01 | 0.00 0.00 | -1.62 -1.64", "Ga2 | 0.11 2.08 -0.93 | 0.04 -0.16 0.06 | 0.01 0.00 | 1.62 1.64", "Ga3 | 1.86 -0.94 -0.93 | 0.13 0.35 -0.23 | 0.01 0.00 | 1.62 1.35", "N5 | -1.70 -0.98 1.24 | -0.07 0.03 0.01 | 0.07 0.00 | -1.65 -1.66", "N6 | 1.73 1.00 -1.50 | 0.09 0.28 -0.21 | 0.11 0.00 | -1.63 -1.67", "Ga4 | -0.01 -1.87 1.85 | -0.07 -0.03 0.07 | 0.00 0.00 | 1.67 1.66", "Ga5 | -1.63 0.93 1.85 | 0.01 -0.02 -0.01 | 0.00 0.00 | 1.68 1.68"]}, "curves_in_HSE06": {"columns": "x | Q in u½Å | the cell's energy in eV above its own minimum, of Ru_i(+1) | of Ru_i(0). Brackets mark a point that the curve leaves out, as one charge's electrons are changing their state there or before it, and a dash one that wasn't obtained.", "points": ["-0.87 | -5.50 | 2.640 | (3.369)", "-0.69 | -4.33 | 1.441 | (2.228)", "-0.49 | -3.10 | 0.639 | (1.480)", "-0.32 | -2.02 | 0.238 | (1.105)", "0.00 | 0.00 | 0.000 | (0.773)", "0.25 | 1.58 | 0.093 | (0.571)", "0.50 | 3.16 | 0.322 | 0.313", "0.75 | 4.74 | 0.654 | 0.090", "1.00 | 6.32 | 1.101 | 0.000", "1.32 | 8.35 | (1.850) | 0.180", "1.58 | 9.98 | – | 0.616", "1.86 | 11.74 | – | 1.405", "2.15 | 13.60 | – | 2.592"]}, "host_crystal": {"primitive_cell_Å": ["3.1839 0.0000 0.0000", "-1.5920 2.7574 0.0000", "0.0000 0.0000 5.1846"], "supercell_matrix": [[3, -1, 1], [-2, -3, 2], [1, -2, -2]], "nearest_image_Å": 12.6, "means_over_directions_in_r²SCAN": {"optical_permittivity": 5.43, "static_permittivity": 9.95, "mean_longitudinal_optical_phonon_meV": 91}, "masses_of_one_band_and_valley_in_HSE06": {"electron": {"density_of_states": 0.2, "harmonic_mean": 0.2}, "hole": {"density_of_states": 1.4, "harmonic_mean": 0.51}}}, "notes_on_the_results": {"notes_with_values_in_HSE06_unless_they_name_another_method": ["Ru_i(+1) is never the lowest charge (a negative U), by at least 0.06 eV: +2 and 0 are equal at 2.56 eV from the valence band's edge.", "This Ru_i(0) lies 0.74 eV above the lowest that was found at that charge, and so is metastable. The level between the two charges' lowest states is at 2.50 eV from the valence band's edge.", "At the other charge's structure Ru_i(0) has a lower electronic state than the one whose values are given: by 0.38 eV in HSE06 (net spin 0 μB), 0.43 eV in DD-r²SCAN (net spin 0 μB), 0.46 eV in HISS (net spin 0 μB) and 0.20 eV in r²SCAN (net spin 0 μB).", "In HSE06 and r²SCAN the level lies outside the gap, so one of the two charges would give up its carrier to a band.", "In HSE06 the relaxation energy of Ru_i(0) is from a calculated point that the curves leave out, where the carrier has partly spread. The extended curve passes above it, at 1.22 eV, since the spreading lowers that point and the extension can overshoot.", "In HSE06, DD-r²SCAN and HISS the curves leave out one or more points at or between the minima, from where the energy or slope breaks from their trend, so barriers beyond that are less sure.", "In DD-r²SCAN the relaxation energy of Ru_i(0) is from a calculated point that the curves leave out, where the carrier has partly spread. The extended curve passes above it, at 1.31 eV, since the spreading lowers that point and the extension can overshoot, so the electron's barrier is rough.", "In r²SCAN the relaxation energy of Ru_i(0) is from a calculated point that the curves leave out, where the carrier has partly spread. The extended curve passes above it, at 1.02 eV, since the spreading lowers that point and the extension can overshoot."]}, "run_times": ["HSE06 relaxation and search for lower electronic states in our DFT code, 4 runs (157 atoms): 29 to 56 s each on one H100.", "HSE06 in our DFT code: both charges' relaxations, the points of both curves, and the searches for lower electronic states (157 atoms): 203 s on one H100.", "HSE06 relaxation of the perfect supercell, and band edges in the primitive cell, in our DFT code (156 atoms): 19 s on one H200.", "HSE06 electron–phonon couplings with the band edges in our DFT code (157 atoms): 68 s on one H100.", "DD-r²SCAN in our DFT code: both charges' relaxations, the points of both curves, and the searches for lower electronic states (157 atoms): 260 s on one H100.", "DD-r²SCAN relaxation of the perfect supercell, and band edges in the primitive cell, in our DFT code (156 atoms): 17 s on one H200.", "HISS in our DFT code: both charges' relaxations, the points of both curves, and the searches for lower electronic states (157 atoms): 302 s on one H100.", "HISS relaxation of the perfect supercell, and band edges in the primitive cell, in our DFT code (156 atoms): 28 s on one H200.", "r²SCAN in our DFT code: both charges' relaxations, the points of both curves, and the searches for lower electronic states (157 atoms): 1,161 s on 32 vCPUs (AMD EPYC 9755).", "r²SCAN relaxation of the perfect supercell, and band edges in the primitive cell, in our DFT code (156 atoms): 12 s on one H200."]}